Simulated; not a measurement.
{"formula": "WO3", "space_group": "Pbcn", "property": "infrared spectrum", "method": {"name": "r²SCAN, from the harmonic vibrations at Γ and the Born charges", "program": "dft", "known_error": "In our tests of r²SCAN on 200 measured infrared and Raman lines of 41 crystals, half of the frequencies were within 1.6% and nine in ten within 7%, soft ones worst, but no intensity was compared with a measurement."}, "notes": ["By symmetry, the optical modes are 12Ag + 12B1g + 12B2g + 12B3g, seen in Raman spectra alone; 11B1u + 11B2u + 11B3u, seen in infrared spectra alone; and 12Au, seen in neither.", "The lines are at their harmonic, transverse frequencies, and a negative one is imaginary. Stability away from Γ wasn't calculated. Intensities are areas, averaged over directions and for a mole of the formula as it's written. A relative one has the largest as 100, and is null where symmetry forbids the line. Brackets give the direction of the field that is absorbed. Only the main shares of the kinetic energy are given. A line with no motion named may still stretch bonds.", "The values leave out spin–orbit coupling.", "The remaining notes are on the crystal's structure and ground state.", "A measured crystal that otherwise matches it is reported with a distortion to a lower symmetry, which the calculated one lacks.", "The gap in r²SCAN is typically 20 to 30% too narrow, by our tests."], "caution": "Some of these results are doubtful; see the notes after them.", "values": {"infrared_active_lines": 33, "strongest_line_cm-1": 597, "its_intensity_km_per_mol": 2014, "total_intensity_km_per_mol": 9340, "highest_polar_longitudinal_frequency_cm-1": 1050, "lines": [{"frequency_cm-1": -23, "symmetry": "Au", "relative_intensity": null, "raman_active": false, "kinetic_energy": "O 89%"}, {"frequency_cm-1": 11, "symmetry": "B1g", "relative_intensity": null, "raman_active": true, "kinetic_energy": "O 92%"}, {"frequency_cm-1": 38, "symmetry": "B3g", "relative_intensity": null, "raman_active": true, "kinetic_energy": "W 98%"}, {"frequency_cm-1": 38, "symmetry": "Au", "relative_intensity": null, "raman_active": false, "kinetic_energy": "W 93%"}, {"frequency_cm-1": 41, "symmetry": "Ag", "relative_intensity": null, "raman_active": true, "kinetic_energy": "W 98%"}, {"frequency_cm-1": 67, "symmetry": "Ag", "relative_intensity": null, "raman_active": true, "kinetic_energy": "O 56%, W 44%"}, {"frequency_cm-1": 72, "symmetry": "B1g", "relative_intensity": null, "raman_active": true, "kinetic_energy": "W 79%, O 21%"}, {"frequency_cm-1": 78, "symmetry": "B1u (∥ c)", "relative_intensity": 0, "raman_active": false, "kinetic_energy": "W 83%, O 17%"}, {"frequency_cm-1": 83, "symmetry": "B3g", "relative_intensity": null, "raman_active": true, "kinetic_energy": "W 81%, O 19%"}, {"frequency_cm-1": 87, "symmetry": "Ag", "relative_intensity": null, "raman_active": true, "kinetic_energy": "W 54%, O 46%"}, {"frequency_cm-1": 92, "symmetry": "B3u (∥ a)", "relative_intensity": 99, "raman_active": false, "kinetic_energy": "O 63%, W 37%"}, {"frequency_cm-1": 107, "symmetry": "B3g", "relative_intensity": null, "raman_active": true, "kinetic_energy": "O 96%"}, {"frequency_cm-1": 113, "symmetry": "Au", "relative_intensity": null, "raman_active": false, "kinetic_energy": "W 85%"}, {"frequency_cm-1": 133, "symmetry": "Ag", "relative_intensity": null, "raman_active": true, "kinetic_energy": "W 74%, O 26%"}, {"frequency_cm-1": 139, "symmetry": "Au", "relative_intensity": null, "raman_active": false, "kinetic_energy": "O 92%"}, {"frequency_cm-1": 170, "symmetry": "Ag", "relative_intensity": null, "raman_active": true, "kinetic_energy": "O 91%"}, {"frequency_cm-1": 173, "symmetry": "B3g", "relative_intensity": null, "raman_active": true, "kinetic_energy": "O 69%, W 31%"}, {"frequency_cm-1": 173, "symmetry": "B2g", "relative_intensity": null, "raman_active": true, "kinetic_energy": "W 78%, O 22%"}, {"frequency_cm-1": 192, "symmetry": "B2u (∥ b)", "relative_intensity": 0, "raman_active": false, "kinetic_energy": "W 67%, O 33%"}, {"frequency_cm-1": 193, "symmetry": "B3u (∥ a)", "relative_intensity": 11, "raman_active": false, "kinetic_energy": "W 63%, O 37%"}, {"frequency_cm-1": 194, "symmetry": "B1g", "relative_intensity": null, "raman_active": true, "kinetic_energy": "W 81%, O 19%"}, {"frequency_cm-1": 199, "symmetry": "B2g", "relative_intensity": null, "raman_active": true, "kinetic_energy": "W 66%, O 34%"}, {"frequency_cm-1": 199, "symmetry": "Au", "relative_intensity": null, "raman_active": false, "kinetic_energy": "O 74%, W 26%"}, {"frequency_cm-1": 215, "symmetry": "B2g", "relative_intensity": null, "raman_active": true, "kinetic_energy": "W 61%, O 39%"}, {"frequency_cm-1": 218, "symmetry": "B2u (∥ b)", "relative_intensity": 0, "raman_active": false, "kinetic_energy": "W 51%, O 49%"}, {"frequency_cm-1": 222, "symmetry": "B1g", "relative_intensity": null, "raman_active": true, "kinetic_energy": "W 58%, O 42%"}, {"frequency_cm-1": 231, "symmetry": "B1u (∥ c)", "relative_intensity": 5, "raman_active": false, "kinetic_energy": "W 51%, O 49%"}, {"frequency_cm-1": 233, "symmetry": "B3u (∥ a)", "relative_intensity": 6, "raman_active": false, "kinetic_energy": "W 56%, O 44%"}, {"frequency_cm-1": 243, "symmetry": "B3g", "relative_intensity": null, "raman_active": true, "kinetic_energy": "O 70%, W 30%"}, {"frequency_cm-1": 259, "symmetry": "Au", "relative_intensity": null, "raman_active": false, "kinetic_energy": "W 64%, O 36%"}, {"frequency_cm-1": 260, "symmetry": "B2g", "relative_intensity": null, "raman_active": true, "kinetic_energy": "O 88%"}, {"frequency_cm-1": 262, "symmetry": "B1u (∥ c)", "relative_intensity": 19, "raman_active": false, "kinetic_energy": "O 88%"}, {"frequency_cm-1": 269, "symmetry": "Ag", "relative_intensity": null, "raman_active": true, "kinetic_energy": "O 92%"}, {"frequency_cm-1": 274, "symmetry": "B1g", "relative_intensity": null, "raman_active": true, "kinetic_energy": "O 90%"}, {"frequency_cm-1": 274, "symmetry": "B1u (∥ c)", "relative_intensity": 2, "raman_active": false, "kinetic_energy": "O 90%"}, {"frequency_cm-1": 278, "symmetry": "B2u (∥ b)", "relative_intensity": 0, "raman_active": false, "kinetic_energy": "O 84%, W 16%"}, {"frequency_cm-1": 280, "symmetry": "B3u (∥ a)", "relative_intensity": 2, "raman_active": false, "kinetic_energy": "O 90%"}, {"frequency_cm-1": 284, "symmetry": "B2u (∥ b)", "relative_intensity": 5, "raman_active": false, "kinetic_energy": "O 94%"}, {"frequency_cm-1": 297, "symmetry": "B3g", "relative_intensity": null, "raman_active": true, "kinetic_energy": "O 85%, W 15%"}, {"frequency_cm-1": 300, "symmetry": "B3u (∥ a)", "relative_intensity": 0, "raman_active": false, "kinetic_energy": "O 78%, W 22%"}, {"frequency_cm-1": 309, "symmetry": "B2g", "relative_intensity": null, "raman_active": true, "kinetic_energy": "O 99%"}, {"frequency_cm-1": 316, "symmetry": "B2u (∥ b)", "relative_intensity": 3, "raman_active": false, "kinetic_energy": "O 96%"}, {"frequency_cm-1": 317, "symmetry": "B1u (∥ c)", "relative_intensity": 2, "raman_active": false, "kinetic_energy": "O 93%"}, {"frequency_cm-1": 318, "symmetry": "B2g", "relative_intensity": null, "raman_active": true, "kinetic_energy": "O 93%"}, {"frequency_cm-1": 323, "symmetry": "B3u (∥ a)", "relative_intensity": 2, "raman_active": false, "kinetic_energy": "O 96%"}, {"frequency_cm-1": 330, "symmetry": "Ag", "relative_intensity": null, "raman_active": true, "kinetic_energy": "O 96%"}, {"frequency_cm-1": 333, "symmetry": "B1g", "relative_intensity": null, "raman_active": true, "kinetic_energy": "O 92%"}, {"frequency_cm-1": 339, "symmetry": "B1u (∥ c)", "relative_intensity": 0, "raman_active": false, "kinetic_energy": "O 100%"}, {"frequency_cm-1": 342, "symmetry": "Au", "relative_intensity": null, "raman_active": false, "kinetic_energy": "O 96%"}, {"frequency_cm-1": 344, "symmetry": "B3g", "relative_intensity": null, "raman_active": true, "kinetic_energy": "O 97%"}, {"frequency_cm-1": 349, "symmetry": "B2u (∥ b)", "relative_intensity": 10, "raman_active": false, "kinetic_energy": "O 90%"}, {"frequency_cm-1": 351, "symmetry": "B1g", "relative_intensity": null, "raman_active": true, "kinetic_energy": "O 96%"}, {"frequency_cm-1": 352, "symmetry": "B3u (∥ a)", "relative_intensity": 0, "raman_active": false, "kinetic_energy": "O 98%"}, {"frequency_cm-1": 353, "symmetry": "B1u (∥ c)", "relative_intensity": 0, "raman_active": false, "kinetic_energy": "O 96%"}, {"frequency_cm-1": 361, "symmetry": "B2g", "relative_intensity": null, "raman_active": true, "kinetic_energy": "O 90%"}, {"frequency_cm-1": 365, "symmetry": "B3g", "relative_intensity": null, "raman_active": true, "kinetic_energy": "O 71%, W 29%"}, {"frequency_cm-1": 371, "symmetry": "B1u (∥ c)", "relative_intensity": 10, "raman_active": false, "kinetic_energy": "O 55%, W 45%"}, {"frequency_cm-1": 371, "symmetry": "B2g", "relative_intensity": null, "raman_active": true, "kinetic_energy": "O 88%"}, {"frequency_cm-1": 371, "symmetry": "B3u (∥ a)", "relative_intensity": 0, "raman_active": false, "kinetic_energy": "O 85%"}, {"frequency_cm-1": 387, "symmetry": "B2u (∥ b)", "relative_intensity": 0, "raman_active": false, "kinetic_energy": "O 80%, W 20%"}, {"frequency_cm-1": 402, "symmetry": "B1g", "relative_intensity": null, "raman_active": true, "kinetic_energy": "O 60%, W 40%"}, {"frequency_cm-1": 410, "symmetry": "B2u (∥ b)", "relative_intensity": 2, "raman_active": false, "kinetic_energy": "O 66%, W 34%"}, {"frequency_cm-1": 424, "symmetry": "B1g", "relative_intensity": null, "raman_active": true, "kinetic_energy": "O 99%"}, {"frequency_cm-1": 431, "symmetry": "Au", "relative_intensity": null, "raman_active": false, "kinetic_energy": "O 99%"}, {"frequency_cm-1": 438, "symmetry": "B3g", "relative_intensity": null, "raman_active": true, "kinetic_energy": "O 100%"}, {"frequency_cm-1": 441, "symmetry": "B2g", "relative_intensity": null, "raman_active": true, "kinetic_energy": "O 64%, W 36%"}, {"frequency_cm-1": 441, "symmetry": "Ag", "relative_intensity": null, "raman_active": true, "kinetic_energy": "O 100%"}, {"frequency_cm-1": 455, "symmetry": "Ag", "relative_intensity": null, "raman_active": true, "kinetic_energy": "O 100%"}, {"frequency_cm-1": 458, "symmetry": "Au", "relative_intensity": null, "raman_active": false, "kinetic_energy": "O 100%"}, {"frequency_cm-1": 545, "symmetry": "Ag", "relative_intensity": null, "raman_active": true, "kinetic_energy": "O 100%", "motion": "stretches W–O"}, {"frequency_cm-1": 571, "symmetry": "Au", "relative_intensity": null, "raman_active": false, "kinetic_energy": "O 100%", "motion": "stretches W–O"}, {"frequency_cm-1": 577, "symmetry": "B3g", "relative_intensity": null, "raman_active": true, "kinetic_energy": "O 100%", "motion": "stretches W–O"}, {"frequency_cm-1": 597, "symmetry": "B3u (∥ a)", "relative_intensity": 100, "raman_active": false, "kinetic_energy": "O 100%", "motion": "stretches W–O"}, {"frequency_cm-1": 695, "symmetry": "Ag", "relative_intensity": null, "raman_active": true, "kinetic_energy": "O 96%", "motion": "stretches W–O"}, {"frequency_cm-1": 702, "symmetry": "B1u (∥ c)", "relative_intensity": 88, "raman_active": false, "kinetic_energy": "O 97%", "motion": "stretches W–O"}, {"frequency_cm-1": 708, "symmetry": "Au", "relative_intensity": null, "raman_active": false, "kinetic_energy": "O 96%", "motion": "stretches W–O"}, {"frequency_cm-1": 712, "symmetry": "B1g", "relative_intensity": null, "raman_active": true, "kinetic_energy": "O 97%", "motion": "stretches W–O"}, {"frequency_cm-1": 732, "symmetry": "B2g", "relative_intensity": null, "raman_active": true, "kinetic_energy": "O 93%", "motion": "stretches W–O"}, {"frequency_cm-1": 757, "symmetry": "B2u (∥ b)", "relative_intensity": 13, "raman_active": false, "kinetic_energy": "O 94%", "motion": "stretches W–O"}, {"frequency_cm-1": 786, "symmetry": "B3g", "relative_intensity": null, "raman_active": true, "kinetic_energy": "O 95%", "motion": "stretches W–O"}, {"frequency_cm-1": 790, "symmetry": "B2u (∥ b)", "relative_intensity": 70, "raman_active": false, "kinetic_energy": "O 95%", "motion": "stretches W–O"}, {"frequency_cm-1": 793, "symmetry": "B1u (∥ c)", "relative_intensity": 11, "raman_active": false, "kinetic_energy": "O 96%", "motion": "stretches W–O"}, {"frequency_cm-1": 799, "symmetry": "Ag", "relative_intensity": null, "raman_active": true, "kinetic_energy": "O 96%", "motion": "stretches W–O"}, {"frequency_cm-1": 812, "symmetry": "B1g", "relative_intensity": null, "raman_active": true, "kinetic_energy": "O 93%", "motion": "stretches W–O"}, {"frequency_cm-1": 863, "symmetry": "B3u (∥ a)", "relative_intensity": 0, "raman_active": false, "kinetic_energy": "O 91%", "motion": "stretches W–O"}, {"frequency_cm-1": 868, "symmetry": "B2g", "relative_intensity": null, "raman_active": true, "kinetic_energy": "O 90%", "motion": "stretches W–O"}, {"frequency_cm-1": 987, "symmetry": "B1u (∥ c)", "relative_intensity": 0, "raman_active": false, "kinetic_energy": "O 100%", "motion": "stretches W–O"}, {"frequency_cm-1": 1013, "symmetry": "B3g", "relative_intensity": null, "raman_active": true, "kinetic_energy": "O 97%", "motion": "stretches W–O"}, {"frequency_cm-1": 1024, "symmetry": "Au", "relative_intensity": null, "raman_active": false, "kinetic_energy": "O 96%", "motion": "stretches W–O"}, {"frequency_cm-1": 1044, "symmetry": "B2u (∥ b)", "relative_intensity": 0, "raman_active": false, "kinetic_energy": "O 99%", "motion": "stretches W–O"}, {"frequency_cm-1": 1045, "symmetry": "B1g", "relative_intensity": null, "raman_active": true, "kinetic_energy": "O 98%", "motion": "stretches W–O"}, {"frequency_cm-1": 1050, "symmetry": "B3u (∥ a)", "relative_intensity": 0, "raman_active": false, "kinetic_energy": "O 98%", "motion": "stretches W–O"}, {"frequency_cm-1": 1077, "symmetry": "B2g", "relative_intensity": null, "raman_active": true, "kinetic_energy": "O 99%", "motion": "stretches W–O"}]}, "structure": {"cell": {"a": 7.338, "b": 7.769, "c": 7.58}, "sites": [["W", "8d", 0.2482, 0.2181, 0.0279], ["O", "8d", 0.0004, 0.2206, 0.9655], ["O", "8d", 0.2144, 0.2424, 0.2594], ["O", "8d", 0.2181, 0.4948, 0.0122]], "relaxed_in": "r²SCAN", "starting_structure": "a calculated one from the Materials Project"}, "ground_state": {"method": "r²SCAN", "program": "dft", "energy_above_hull_meV_per_atom": 0, "magnetic_order": "none"}, "notes_on_the_results": {"notes": ["The second strongest line, at 92 cm⁻¹, is 99% as strong as the strongest, so a small error could make them change places.", "The Born charges, as means over directions and each element's atoms, are 8.61 for W and −2.87 for O.", "The lowest vibration at Γ, at 23i cm⁻¹, is too near zero to tell whether the crystal would distort."]}, "run_times": {"this_property": ["r²SCAN DFPT Γ-point phonons, permittivity and Born charges with their ground state (32 atoms, 36 k-points, further k-points of its own for the field's response): 3.5 min on 16 vCPUs (AMD EPYC).", "r²SCAN DFPT Γ-point phonons with their ground state (32 atoms, 128 k-points): 3.9 min on 16 vCPUs (AMD EPYC).", "Together these used 2.0 vCPU-hours."]}}